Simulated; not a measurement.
{"step": "PO* → O* + P*", "face": "Mo₃Si(110)", "about": "Part of a survey of atoms and small clusters of C, B, Si and P, some with N or O, which a precursor or co-reactant might leave in the thermal atomic layer deposition of Mo3Si on itself. The slab was cut from the crystal at rev-vdW-DF2's lattice (a = 4.891 Å), and is 6.7 Å thick, with its lowest 44% of atoms held and Si outermost. In rev-vdW-DF2 it had the lowest surface energy of 15 endings of 5 low-index faces that aren't polar, each in its smallest cell, at chemical potentials midway between those of the film's equilibria with its two neighbouring solids. In rev-vdW-DF2's tests of this slab with Cl, CO and an adatom, a finer k-mesh than the energies' moved an energy of adsorption by up to 0.008 eV (0.5%), a wider cell (where the site was the same) by 0.005 eV (0.3%), and more held layers by 0.05 eV (3.1%), where the percentages are of those energies' mean size.", "method": "Plane-wave PAW DFT in our DFT code. rev-vdW-DF2 made the structures and vibrations, from starts that learned potentials proposed, and r²SCAN+rVV10, optB88-vdW and RPBE are single points on those structures. optB88-vdW is close kin to rev-vdW-DF2, so their agreement shows little, and RPBE has no dispersion, so it binds large fragments too weakly. A star marks what is adsorbed. Each fragment is alone in its cell on a clean face, where a film that grows is crowded and rough. Energies are electronic, with no zero-point energy unless they say so. The slab is Mo48Si24, with its lowest 32 atoms held, in a cell of 1.35 nm² by 22.5 Å, with a dipole correction. Its k-mesh is 2×2 shifted for structures and 3×3 shifted for energies, which are extrapolated from a Gaussian smearing of 0.2 eV. Each energy had a search for lower electronic states. rev-vdW-DF2's also tested for a magnet, and the other methods have spin only where it found one. Wavenumbers are with the slab held still, so by the reduced mass the stretch of a bond to one of its atoms is too low, by up to about half where that atom is much the lighter. Reactants and products are each at their lowest found, and apart, from runs that aren't among those timed here. Atoms count as bonded within 1.22 times the sum of their covalent radii plus 0.1 Å, and hollows of different stacking aren't told apart.", "search": "The learned potential PET-MAD began 18 scans and 40 guesses with the bonds half made, and refined the lowest, which it also tried at 24 other places. Another learned potential climbed from 32 copies of the lowest tops. DFT tried 3 of the lowest paths, and a lower one may exist. Moves between sites and conformers are taken to be faster than the step. One calculator jumped between all these structures, which is the likely cause of any warning on its trajectory's energy.", "known_errors": ["Against 15 barriers of small molecules on Ru, Rh, Ir and NiAl, derived from measurements (three are those of functionals that match molecular beams, one of them RPBE), the mean absolute error was 0.41 eV (46% of the mean size) in rev-vdW-DF2, 0.50 (55%) in r²SCAN+rVV10, 0.35 (39%) in optB88-vdW and 0.16 (18%) in RPBE. On average rev-vdW-DF2 put the 7 from the gas 0.56 eV (77%) too low, the 5 splittings on the surface 0.29 eV (31%) too low and the 3 recombinations 0.28 eV (22%) too high. In rev-vdW-DF2, 29 differences between them of over 0.2 eV (0.87 on average) were 58% off, and 86% had the right sign. So rev-vdW-DF2 missed our pass mark (0.2 eV and 25%, with differences under 50% off and 85% right in sign). RPBE met it. Trends between faces are barely tested. No measured case had a halogen, a precursor or a large ligand, or was on Mo or a silicide.", "No measured case had B, Si, P, a bare cluster or a C–C scission, and the error in an energy of formation grows with each atom.", "A random 162 steps were searched again on PET-MAD alone, about three times as hard and from another seed. In rev-vdW-DF2 its top was over 0.1 eV lower (about 14% of a typical barrier) in 24, and that much higher in 11. Only 10 of the lower ones were converged saddles that lead to the products, and those were at most 0.5 eV lower.", "As a test of the program alone, VASP made r²SCAN+rVV10 single points on the same structures for 1099 steps of smaller fragments without spin. Its barriers differed from our DFT code's by a mean 0.004 eV (0.6% of their mean size), and by at most 0.03."], "outcome": "The top is a saddle that was converged on DFT's forces, with a negative curvature along its mode. DFT relaxations from its two sides gave the structures before and after it. Those could stop at 0.05 eV/Å, so either may be a shelf and no true minimum.", "top_above_the_reactants_eV": {"rev-vdW-DF2": 0.18, "r²SCAN+rVV10": 0.17, "optB88-vdW": 0.18, "RPBE": 0.19, "range": "0.02 eV, 11% of their mean size (0.01 eV without RPBE)"}, "reaction_energy_eV": {"rev-vdW-DF2": -0.76, "r²SCAN+rVV10": -0.82, "optB88-vdW": -0.74, "RPBE": -0.69, "range": "0.13 eV, 17% of their mean size (0.08 eV without RPBE)", "signs": "agree"}, "rates": {"about": "By transition-state theory, at kT/h over the highest in free energy of the top and the two sides, with no tunnelling, diffusion or count of equivalent paths. Where two fragments meet, a constant is per site, and is to be multiplied by both coverages. The adsorbate's atoms vibrate harmonically on a rigid slab, with imaginary modes and those under 50 cm⁻¹ raised to that, which understates the entropy of what is loosely bound.", "°C": [200, 300, 400], "forward": {"rev-vdW-DF2_zero_point_change_to_the_top_eV": -0.03, "rev-vdW-DF2_prefactor_over_the_top_at_300_°C_per_s": "6.6e+12", "log10_rate_constant_per_s": {"rev-vdW-DF2": [11.2, 11.5, 11.7], "r²SCAN+rVV10": [11.2, 11.5, 11.7], "optB88-vdW": [11.1, 11.4, 11.7], "RPBE": [11.1, 11.4, 11.6], "range": [0.1, 0.1, 0.1], "range_without_RPBE": [0.1, 0.1, 0.0]}}, "backward": {"rev-vdW-DF2_zero_point_change_to_the_top_eV": -0.01, "rev-vdW-DF2_prefactor_over_the_top_at_300_°C_per_s": "3.3e+12", "log10_rate_constant_per_s": {"rev-vdW-DF2": [2.6, 4.3, 5.6], "r²SCAN+rVV10": [2.0, 3.9, 5.2], "optB88-vdW": [2.7, 4.5, 5.7], "RPBE": [3.2, 4.9, 6.0], "range": [1.2, 1.0, 0.8], "range_without_RPBE": [0.7, 0.6, 0.5]}}}, "in_rev-vdW-DF2": {"apart": {"PO*": "O to 1 Mo; P to 2 Mo and 1 Si", "O*": "O to 2 Mo and 1 Si", "P*": "P to 2 Mo and 2 Si"}, "along_the_path": {"before": {"eV_against_the_top_on_the_structures_mesh": -0.11, "parting_O1–P2_Å": 1.76, "bonded": "O to 1 Si; P to 2 Mo and 2 Si"}, "top": {"eV_against_the_top_on_the_structures_mesh": 0.0, "parting_O1–P2_Å": 1.92, "bonded": "O to 1 Si; P to 2 Mo and 2 Si"}, "after": {"eV_against_the_top_on_the_structures_mesh": -0.9, "parting_O1–P2_Å": 3.27, "bonded": "O to 1 Mo and 1 Si; P to 2 Mo and 2 Si"}}, "at_the_top": {"bonds_to_the_slab_Å": {"O1–Si(s)": [1.68], "P2–Mo(s)": [2.43, 2.59], "P2–Si(s)": [2.44, 2.85]}, "own_bonds_Å": {"O1–P2": 1.92}, "bader_charge_e": -1.44, "bader_charges_e": {"O1": -1.39, "P2": -0.04}, "work_function_eV": {"clean": 4.7, "with_it": 4.97}, "d_band_centre_of_the_bonded_atoms_when_clean_eV": -0.28, "largest_move_of_a_slab_atom_Å": 0.3, "wavenumbers_cm-1": "49 155 222 287 313 645", "structure_Å": "O1 0.00 0.00 1.35; P2 0.49 -1.86 1.38; Si(s) 0.94 0.07 -0.03; Mo(s) -0.81 -2.42 -0.60; Mo(s) 2.27 -2.10 -0.49; Si(s) 0.85 -4.34 0.00"}}, "doubts": ["Some of these results are doubtful; see the notes after them."], "notes_on_the_results": {"doubts": ["On a rigid slab the saddle has no imaginary mode, so its lowest one is left out of the rates."]}, "run_times": ["a search for a fragment's poses with the learned potential PET-MAD (74 atoms): 117 s on 16 vCPUs (AMD EPYC).", "a search for a step's saddles with the learned potential PET-MAD (74 atoms): 939 s on 16 vCPUs (AMD EPYC).", "rev-vdW-DF2 search for a saddle and its ends in our DFT code, with the learned potential PET-MAD choosing the steps, 2 runs (74 atoms): 359 to 765 s each on 16 vCPUs (AMD EPYC, Intel Xeon).", "rev-vdW-DF2 relaxation of a slab in our DFT code (72 atoms): 31 s on 16 vCPUs (AMD EPYC).", "rev-vdW-DF2 single point on a slab in our DFT code, with a search for lower electronic states, 3 runs (72 to 74 atoms): 19 to 291 s each on 16 vCPUs (AMD EPYC).", "r²SCAN+rVV10 single point on a slab in our DFT code, with a search for lower electronic states, 2 runs (72 to 74 atoms): 95 to 313 s each on 16 vCPUs (AMD EPYC, Intel Xeon).", "optB88-vdW single point on a slab in our DFT code, with a search for lower electronic states, 2 runs (72 to 74 atoms): 30 to 74 s each on 16 vCPUs (AMD EPYC, Intel Xeon).", "RPBE single point on a slab in our DFT code, with a search for lower electronic states, 2 runs (72 to 74 atoms): 39 to 59 s each on 16 vCPUs (AMD EPYC, Intel Xeon).", "searches for saddles and their ends with a learned potential, and not DFT (74 atoms): 33 s on one shared H100.", "rev-vdW-DF2 force constants of an adsorbate by finite differences in our DFT code (74 atoms): 243 s on 16 vCPUs (Intel Xeon)."]}